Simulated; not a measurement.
{"formula": "CaInGa4", "space_group": "P6/mmm", "property": "orbital make-up of the electronic states", "method": {"name": "r²SCAN, with Löwdin's projections of the states", "program": "our DFT code", "known_error": "In our tests on 61 crystals, our DFT code and VASP agreed within 0.05 eV on a centre and 1 point on a share nine times in ten, but another choice of orbitals often changes a share by 10 to 60% of itself, and typically moves a centre by 0.1 eV, or by 0.3 for an early metal's d and 0.7 for a metal's p."}, "notes": ["Our DFT code projects the states on free atoms' orbitals, made orthogonal by Löwdin's method, and our own script averages over energy, so counts and shares are approximate.", "A shell's centre is the mean energy of the middle 80% of its filled states, over all its element's atoms, and its marks are the means around their 10% and 90% points. Its count includes its share of the bonds, so a formally empty shell has one too.", "Energies are from the Fermi level, and states are counted down to −17 eV. A shell may have gaps between its marks, so its centre is a mean and needn't be a level. Weight in a distant band can pull a mark far out, and the centre too.", "Densities of states are of both spins, and are converged to about 5%, except beside narrow peaks and in dips. Those at the Fermi level are averaged over about 0.1 eV, so beside a steep edge they take in its tail.", "The rest of the states lies in shells that aren't named, such as most elements' outer s, or in no orbital, as between the atoms. Most metals' empty p shells aren't projected on, so their neighbours' counts and shares take in part of that weight.", "The empty d shell of Ca is projected on for the shares, and not for the counts.", "The d shell of Ca is wide enough to take in part of the neighbours' states, so its weight at the Fermi level can be too high.", "These states are calculated without spin–orbit coupling, which would split In 5p."], "values": {"filled_shells": {"In 5s": {"electrons_per_atom": 1.1, "centre_eV": -5.08, "lower_mark_eV": -10.0, "upper_mark_eV": -1.1}, "In 5p": {"electrons_per_atom": 1.8, "centre_eV": -4.63, "lower_mark_eV": -9.3, "upper_mark_eV": -0.8}, "Ga 4s": {"electrons_per_atom": 1.2, "centre_eV": -5.89, "lower_mark_eV": -9.7, "upper_mark_eV": -1.7}, "Ga 4p": {"electrons_per_atom": 2.2, "centre_eV": -3.44, "lower_mark_eV": -8.2, "upper_mark_eV": -0.6}}, "states_at_the_fermi_level_per_eV_per_atom": 0.33, "mean_states_per_eV_per_atom_in_ranges_from_the_fermi_level": {"−1.5 to 0 eV": 0.39, "−0.3 to 0 eV": 0.33, "0 to 0.3 eV": 0.4, "0 to 1.5 eV": 0.4}, "shares_at_the_fermi_level_percent": {"Ga 4p": 57, "Ca 3d": 16, "Ga 4s": 9, "In 5p": 8, "In 5s": 7, "the rest": 3}, "states_at_the_fermi_level_per_eV_per_atom_of_its_element": {"Ca 3d": 0.32, "In 5s": 0.14, "In 5p": 0.15, "Ga 4s": 0.046, "Ga 4p": 0.29}}, "structure": {"cell": {"a": 4.636, "c": 6.628}, "sites": [["Ca", "1a", 0, 0, 0], ["In", "1b", 0, 0, 0.5], ["Ga", "4h", "1/3", "2/3", 0.2777]], "relaxed_in": "r²SCAN", "starting_structure": "a calculated one from the Alexandria database"}, "ground_state": {"method": "r²SCAN", "program": "our DFT code", "energy_above_hull_meV_per_atom": 116, "magnetic_order": "none"}, "notes_on_the_results": {"notes": ["Within 1.5 eV of the Fermi level the density of states, per eV and atom and averaged over about 0.1 eV, is highest (0.52) at the upper end of that range. Within 1.5 eV of the Fermi level it is lowest (0.29) at +0.55 eV.", "The remaining notes are on the crystal's structure and ground state.", "The crystal's relaxation began in space group Cmmm with 6 atoms in the primitive cell, and ended within 0.03 Å of the higher symmetry of space group P6/mmm."]}, "run_times": {"this_property": ["Our DFT code, r²SCAN single point with density of states, 2 runs (6 atoms, 486 k-points, 2,560-point k-mesh for the density of states): 30 to 31 s each on 16 vCPUs (Intel Xeon).", "Of these, the runs added for the analysis of the shells (methods run: r²SCAN) used 8.3 vCPU-minutes.", "Of these, the runs added for the analysis of the Fermi level (methods run: r²SCAN) used 8.0 vCPU-minutes.", "A calculation may also rest on runs that weren't added for it."]}}